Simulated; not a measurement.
{"formula": "Mg2NiO3", "space_group": "Immm", "property": "quasiparticle band gap", "method": {"name": "G₀W₀ from r²SCAN, without phonons or spin–orbit coupling, but for the values that name the coupling", "program": "VASP 6.6.1", "known_error": "In our tests on 16 magnetic insulators of 3d metals, G₀W₀ from r²SCAN missed the measured gap, mostly an optical one, by 0.35 eV on average and by 1.1 at worst, and was usually too narrow."}, "notes": ["The d orbitals of Ni are filled as in the ground state, but neither r²SCAN nor G₀W₀ has a U.", "Whether the gap is direct is judged in the zone of the magnetic cell, which is twice as large as the crystal's primitive cell and folds its bands.", "Excitations within a partly filled d shell can absorb light far below this gap.", "VASP gives the quasiparticle levels, in the ground state's magnetic order, and our own scripts extrapolate them in k-points and basis and interpolate them between k-points.", "The remaining notes are on the crystal's structure and ground state.", "r²SCAN+U can choose the wrong magnetic order, or give one to a crystal that really has none."], "structure": {"cell": {"a": 2.971, "b": 4.194, "c": 8.877}, "sites": [["Mg", "4i", 0, 0, 0.3348], ["Ni", "2a", 0, 0, 0], ["O", "2d", 0.5, 0, 0.5], ["O", "4j", 0.5, 0, 0.1681]], "relaxed_in": "r²SCAN+U (U = 2.4 eV on Ni)", "starting_structure": "a calculated one from the Open Quantum Materials Database"}, "values": {"band_gap_eV": 5.12, "gap_type": "indirect, but nearly direct", "least_direct_gap_eV": 5.23, "numerical_error_eV": 0.13, "band_gap_with_spin_orbit_eV": 5.12, "band_gap_in_r²SCAN_eV": 3.06, "quasiparticle_weight_at_valence_top": 0.68, "quasiparticle_weight_at_conduction_bottom": 0.68}, "ground_state": {"method": "r²SCAN+U", "program": "our DFT code", "energy_above_hull_meV_per_atom": 3, "band_gap_eV": 4.0, "magnetic_order": "antiferromagnetic"}, "notes_on_the_results": {"notes": ["In r²SCAN+U the valence-band top lies elsewhere.", "By their charge within the atoms' spheres, at the nearest k-points that were calculated, the states at the top are 88% Ni d, and those at the bottom 78% Ni d. How far the lowest empty d level lies above the bottom isn't settled. In these runs r²SCAN's own gap is 3.06 eV, and these two states lie 3.23 eV apart in it. The electrons' permittivity ε∞, in the RPA on r²SCAN's orbitals, is 3.8 on the finest mesh. The quasiparticles' weights Z are 0.68 at the top and 0.68 at the bottom.", "Convergence: meshes of 5 and 24 k-points, with the screening and the empty bands cut off at 100 eV, put the two edge states 5.47 eV apart. Extrapolating the mesh changes that by +0.01 eV, and extrapolating the basis by −0.37 eV. These steps are numerical, and only their sum is G₀W₀'s gap. The basis's effect was found on a coarse mesh, with cutoffs of up to 400 eV, and carried to these states by a fit on their orbitals. The gap's numerical error is about ±0.13 eV, mostly from the basis.", "With spin–orbit coupling and the spins along c, the gap is 5.12 eV. The shifts are those of like states in self-consistent r²SCAN+U, at the edges' k-points and others near them in energy. That run has a U of 4 eV, starts from the collinear filling of the d orbitals, and tries no other."]}, "run_times": {"this_property": ["Our DFT code, r²SCAN+U single point with band energies (12 atoms, 400 k-points, bands at 8 k-points, spin-polarised): 13 s on 16 vCPUs (AMD EPYC)."]}}